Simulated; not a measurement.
{"title": "The residual resistivity of Ti3Al (D019) with vacancies on sites of Ti, 6.2 for each 100 of all its sites, which is 8% of its Ti sites", "composition, at.%": {"Ti": 73.3, "Al": 26.7}, "the perfect crystal": "Ti3Al (D019), P6_3/mmc (194)", "series": ["The residual resistivity of Ti3Al (D019) with vacancies on sites of Ti", "The residual resistivity of Ti3Al (D019) with defects, about 6 for each 100 of all the crystal's sites", "The residual resistivity of aluminides with vacancies on sites of the other element, about 6 for each 100 of all the crystal's sites"], "method": "The Kubo–Greenwood formula, summed by our own script on the levels and velocities of plane-wave PAW DFT in VASP 6.6.1, in r²SCAN, PBEsol and LDA, all on structures that PBEsol relaxed at 400 eV on 2×2×2 k-points. Each method has one self-consistent run on each cell, on 8 other inequivalent k-points, at 400 eV, with a Gaussian smearing of 0.1 eV and the PBE PAW datasets Al and Ti_pv. The runs have no spin, and no moments were tried. The perfect crystal was run without spin, though r²SCAN gives it moments in some of our other runs. A periodic cell conducts perfectly by itself, so each one's conductivity, as a mean over directions, was summed with an added scattering rate η of 0.1 to 0.5 eV (a Lorentzian's half width), and fitted to 1/(ρ + aη) + cη. The result is the cells' mean ρ, and the extrapolation is our own. The atoms are at rest, so it leaves out phonons, as well as grain boundaries, surfaces, spin–orbit coupling and localisation beyond the cell.", "structures found by": "Three supercells of different shapes each had 144 Ti and 48 Al sites. In each, 12 random Ti atoms were taken out. Each cell was shaken and relaxed on the learned potential PET-MAD, and PBEsol then relaxed its atoms and its cell. The disorder is frozen in, and wasn't annealed. We didn't calculate whether the crystal would hold so much, or would hold it in this form, so a real film may instead have other defects, clusters or a second phase.", "our tests": "We compared about 680 of our results with about 3 defects for each 100 sites, in PBEsol, with the dilute limit by another method and program, which they needn't match exactly. In hosts with ample carriers, about 530 defects with no spin gave a median of 0.99 times that limit, with four fifths between 0.78 and 1.22 times, and all between 0.3 and 2.5. Another 70 weak scatterers, whose limit is under 5 µΩ·cm, gave 0.8 to 2.3 times, and 34 that were run with spin 0.2 to 1.9. In semimetals and other hosts with few carriers, 46 gave 0.1 to 3.3 times. That leaves out the cases that we call unresolved and ten whose guests lay in another place, and no larger amount was compared. The functionals share these errors, so their spread is no bound on them.", "lab check": "This method narrowly passed its lab check on crystals. r²SCAN (or PBEsol, for three with moments) was off by a factor of 1.32 on average, where our limit for passing is 1.35, against the measured residual resistivities of 21 crystals with 2 to 26% of vacancies or solutes. It gave 0.6 to 1.3 times the measured value, but 3.5 times for one nitride whose perfect crystal is unstable. It put in the right order all ten pairs that differ only in amount, and whose measured values differ by over 20%. None had interstitials or exchanged atoms, and none was of NiAl, TiN, Ru, Mo, Rh or Ir.", "doubts": ["These cells have no spin, though r²SCAN gives their host or guest moments in some of our other runs. So r²SCAN's value may not be for its own lowest state.", "Some of these results are doubtful; see the notes after them."], "results": {"r²SCAN": {"the residual resistivity, in µΩ·cm": 191, "the same from each cell alone, µΩ·cm": [195, 195, 183], "the same from η of 0.2 to 0.6 eV, µΩ·cm": 193, "the same for the perfect crystal, which should give zero, µΩ·cm": 59.3, "states at the Fermi level, per eV and atom": 0.85, "the perfect crystal's states there": 0.5}, "PBEsol": {"the residual resistivity, in µΩ·cm": 179, "the same from each cell alone, µΩ·cm": [181, 183, 173], "the same from η of 0.2 to 0.6 eV, µΩ·cm": 180, "the same for the perfect crystal, which should give zero, µΩ·cm": 73.4, "states at the Fermi level, per eV and atom": 0.98, "the perfect crystal's states there": 0.56}, "LDA": {"the residual resistivity, in µΩ·cm": 176, "the same from each cell alone, µΩ·cm": [177, 179, 171], "the same from η of 0.2 to 0.6 eV, µΩ·cm": 176, "the same for the perfect crystal, which should give zero, µΩ·cm": 75.4, "states at the Fermi level, per eV and atom": 1.0, "the perfect crystal's states there": 0.56}}, "the methods' range, as % of their mean": 8, "the resistivity over the number of defects for each 100 of all the sites, µΩ·cm": {"r²SCAN": 31, "PBEsol": 29, "LDA": 28}, "the relaxed cells, in PBEsol": {"density, g/cm³": 4.17, "the perfect crystal's density, g/cm³": 4.38, "swelling over the perfect crystal with as many sites, % by volume (unsure by 0.5 points or more)": -2.2, "the largest principal strain of any cell against the perfect crystal, at equal volumes, % (unsure by up to 2 points)": 1.1, "rms move of the atoms from their sites, Å": 0.1, "shortest and typical distance from an atom of the first element to the nearest of the second, Å": {"Al–Al": [3.39, 3.91], "Al–Ti": [2.67, 2.75], "Ti–Ti": [2.64, 2.78]}}, "the first cell": {"vectors, Å": [[5.576, 9.774, 9.155], [5.693, -9.838, 9.151], [11.273, -0.069, -9.156]], "atoms, Å": [["Al", 14.04, -1.78, -1.17], ["Al", 5.65, -3.33, 5.78], ["Al", 16.97, -6.65, 3.48], ["Al", 2.79, 1.62, 1.15], ["Al", 8.42, -1.75, 3.44], ["Al", 11.3, -3.34, 1.17], ["Al", 8.41, -1.7, 8.02], ["Al", 11.32, -3.32, 5.71], ["Al", 8.37, -1.77, 12.51], ["Al", 11.16, -3.3, 10.31], ["Al", 11.31, -6.57, 8.0], ["Al", 8.44, 1.67, -3.45], ["Al", 5.6, 3.27, 3.44], ["Al", 8.44, 1.58, 1.15], ["Al", 5.61, 3.26, 8.01], ["Al", 8.44, 1.59, 5.73], ["Al", 16.87, 3.16, 3.46], ["Al", 8.44, 1.58, 10.31], ["Al", 19.69, -1.72, 7.99], ["Al", 5.59, 6.49, 5.7], ["Al", 14.2, -1.78, 3.39], ["Al", 16.81, -3.31, 1.1], ["Al", 14.12, -1.7, 7.99], ["Al", 16.96, -3.39, 5.8], ["Al", 11.25, 3.21, -1.15], ["Al", 14.06, 1.57, -3.45], ["Al", 11.22, 3.2, 3.45], ["Al", 14.07, 1.57, 1.16], ["Al", 11.27, 3.2, 8.02], ["Al", 14.07, 1.6, 5.73], ["Al", 11.3, 3.08, 12.6], ["Al", 14.11, 1.49, 10.29], ["Al", 5.66, -6.49, 8.01], ["Al", 8.5, -8.21, 5.72], ["Al", 14.16, -1.75, 12.59], ["Al", 11.24, 6.51, 1.13], ["Al", 8.41, 8.12, 8.01], ["Al", 11.31, 6.5, 5.74], ["Al", 2.78, -1.6, 3.43], ["Al", 5.72, -3.33, 1.11], ["Al", 16.97, 3.1, 8.01], ["Al", 19.7, 1.46, 5.72], ["Al", 11.33, -6.59, 3.42], ["Al", 14.21, -8.22, 1.17], ["Al", 14.07, 8.12, 3.41], ["Al", 16.88, 6.48, 1.14], ["Al", 8.43, -1.66, -1.07], ["Al", 11.35, -3.38, -3.51], ["Ti", 5.66, -1.72, 8.04], ["Ti", 12.67, -0.88, -3.43], ["Ti", 4.19, -0.85, 5.73], ["Ti", 15.37, -4.26, -1.22], ["Ti", 14.16, -3.33, -3.52], ["Ti", 2.73, 3.28, 3.35], ["Ti", 15.63, -5.73, 1.25], ["Ti", 12.66, 0.75, -5.73], ["Ti", 4.19, 0.82, 3.43], ["Ti", 17.01, -8.09, 1.13], ["Ti", 11.29, -1.74, 3.45], ["Ti", 7.07, -0.88, 1.19], ["Ti", 9.88, -0.86, 1.13], ["Ti", 9.88, -4.16, 3.39], ["Ti", 12.72, -4.16, 3.45], ["Ti", 8.53, -3.33, 1.12], ["Ti", 11.26, -1.7, 7.97], ["Ti", 7.06, -0.88, 5.7], ["Ti", 9.84, -0.9, 5.72], ["Ti", 9.93, -4.16, 7.98], ["Ti", 12.68, -4.04, 8.09], ["Ti", 8.43, -3.31, 5.76], ["Ti", 11.22, -1.72, 12.65], ["Ti", 7.01, -0.93, 10.31], ["Ti", 9.8, -0.9, 10.34], ["Ti", 9.8, -4.15, 12.59], ["Ti", 6.98, 5.76, 3.36], ["Ti", 8.27, -3.51, 10.18], ["Ti", 8.45, 3.2, -1.16], ["Ti", 9.9, -5.8, 5.7], ["Ti", 12.7, -5.73, 5.77], ["Ti", 7.02, 0.82, -1.12], ["Ti", 9.79, 0.73, -1.17], ["Ti", 11.34, -8.21, 5.72], ["Ti", 8.43, 3.21, 3.45], ["Ti", 9.97, -5.76, 10.3], ["Ti", 7.04, 4.04, 1.14], ["Ti", 7.0, 0.77, 3.44], ["Ti", 9.78, 0.74, 3.45], ["Ti", 5.62, 1.67, 1.15], ["Ti", 8.44, 3.21, 8.03], ["Ti", 4.22, 4.05, 5.74], ["Ti", 7.01, 4.06, 5.72], ["Ti", 7.02, 0.77, 8.02], ["Ti", 9.8, 0.79, 8.02], ["Ti", 5.62, 1.65, 5.73], ["Ti", 8.4, 3.18, 12.59], ["Ti", 15.5, 4.03, 1.13], ["Ti", 7.03, 4.05, 10.3], ["Ti", 18.27, 0.74, 3.38], ["Ti", 9.76, 0.7, 12.64], ["Ti", 16.86, 1.58, 1.14], ["Ti", 5.53, 8.21, 7.91], ["Ti", 18.19, -0.91, 5.55], ["Ti", 15.46, 5.69, -1.14], ["Ti", 6.96, 5.74, 8.0], ["Ti", 19.78, -3.22, 5.7], ["Ti", 12.73, -0.95, 1.14], ["Ti", 15.46, -0.84, 1.09], ["Ti", 18.06, -4.1, 3.42], ["Ti", 14.09, -3.38, 1.1], ["Ti", 16.94, -1.71, 7.91], ["Ti", 12.88, -0.88, 5.65], ["Ti", 15.49, -4.16, 8.02], ["Ti", 12.62, 5.65, -1.08], ["Ti", 14.17, -3.34, 5.76], ["Ti", 14.04, 3.15, -1.13], ["Ti", 15.6, -5.77, 5.68], ["Ti", 12.71, 4.03, -3.5], ["Ti", 12.66, 0.7, -1.12], ["Ti", 15.44, 0.75, -1.16], ["Ti", 11.29, 1.56, -3.41], ["Ti", 14.12, 3.15, 3.45], ["Ti", 9.82, 4.01, 1.14], ["Ti", 12.6, 4.06, 1.2], ["Ti", 12.7, 0.77, 3.43], ["Ti", 15.48, 0.67, 3.5], ["Ti", 11.25, 1.62, 1.16], ["Ti", 14.05, 3.16, 8.01], ["Ti", 9.88, 4.01, 5.75], ["Ti", 12.66, 4.09, 5.63], ["Ti", 12.69, 0.74, 8.04], ["Ti", 15.47, 0.72, 7.98], ["Ti", 11.28, 1.58, 5.72], ["Ti", 8.52, -6.64, 3.41], ["Ti", 9.92, 4.03, 10.38], ["Ti", 12.69, 3.95, 10.3], ["Ti", 12.71, 0.67, 12.57], ["Ti", 15.5, 0.72, 12.58], ["Ti", 11.25, 1.54, 10.31], ["Ti", 8.47, -6.55, 8.06], ["Ti", 4.34, -5.77, 5.6], ["Ti", 7.05, -5.82, 5.78], ["Ti", 7.12, -9.02, 8.02], ["Ti", 4.16, 0.84, -1.14], ["Ti", 11.23, 1.48, 14.94], ["Ti", 11.38, 8.04, 3.45], ["Ti", 12.7, -1.07, 10.29], ["Ti", 15.5, -0.99, 10.25], ["Ti", 9.92, 5.65, 3.44], ["Ti", 5.68, -1.68, -1.15], ["Ti", 12.78, -0.9, 14.87], ["Ti", 9.87, 8.94, 5.72], ["Ti", 9.86, 5.67, 8.06], ["Ti", 12.69, 5.6, 7.95], ["Ti", 8.44, 6.5, 5.67], ["Ti", 5.49, -1.82, 3.44], ["Ti", 1.43, -0.84, 1.14], ["Ti", 4.24, -0.85, 1.13], ["Ti", 6.95, -4.21, 3.49], ["Ti", 8.51, 6.52, 10.34], ["Ti", 14.27, -6.69, -1.13], ["Ti", 15.54, 4.05, 5.82], ["Ti", 18.34, 3.95, 5.74], ["Ti", 18.4, 0.7, 8.04], ["Ti", 16.96, 1.55, 5.74], ["Ti", 14.13, -6.56, 3.44], ["Ti", 9.99, -5.79, 1.08], ["Ti", 12.76, -5.82, 1.11], ["Ti", 12.77, -9.02, 3.44], ["Ti", 9.86, 0.82, -5.74], ["Ti", 16.91, 1.55, 10.3], ["Ti", 11.23, -1.75, -5.69], ["Ti", 18.34, -0.92, 10.29], ["Ti", 15.48, 8.95, 1.15], ["Ti", 15.48, 5.55, 3.46], ["Ti", 18.29, 5.57, 3.39], ["Ti", 14.05, 6.53, 1.17], ["Ti", 11.13, -1.77, -1.21], ["Ti", 7.31, -0.81, -3.39], ["Ti", 12.49, -4.17, -1.19], ["Ti", 14.18, 6.56, 5.74]]}, "notes_on_the_results": {"doubts": ["The perfect crystal should give zero, but gives 59 µΩ·cm in r²SCAN, 73 µΩ·cm in PBEsol and 75 µΩ·cm in LDA, as the fit can take low transitions between a crystal's own bands for scattering. But these cells' spectrum in PBEsol is flat on average up to 0.3 eV, and each method's value is within 10% of what its lowest 0.05 eV gives with no fit, so the fit probably doesn't err so here.", "The perfect crystal has few or slow carriers, which so few k-points sample poorly, so with few or weak defects the value may be off severalfold."]}, "run_times": ["relaxations with the learned potential PET-MAD, and not DFT, 4 runs (180 to 192 atoms): 28 to 31 s each on 4 vCPUs (AMD EPYC).", "PBEsol relaxation, in VASP, 7 runs (180 to 192 atoms): 507 to 6,105 s each on 32 vCPUs (AMD EPYC, Intel Xeon).", "r²SCAN single point with optical matrix elements, in VASP, 6 runs (180 to 192 atoms): 2,244 to 5,019 s each on 32 vCPUs (AMD EPYC).", "PBEsol single point with optical matrix elements, in VASP, 6 runs (180 to 192 atoms): 1,507 to 4,525 s each on 32 vCPUs (AMD EPYC, Intel Xeon).", "LDA single point with optical matrix elements, in VASP, 6 runs (180 to 192 atoms): 1,901 to 3,853 s each on 32 vCPUs (AMD EPYC, Intel Xeon)."]}